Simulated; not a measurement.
{"material": "amorphous Si₇₉Mg₁₃Al₈ oxide", "nominal_atomic_percent": {"Al": 2.83, "Mg": 4.59, "O": 64.66, "Si": 27.92}, "how_its_cells_were_made": "The learned potential PET-MAD-S 1.6 cooled 6 melts of about 100 atoms (starting temperature 4100 to 4300 K) at 91 to 95 K/ps, with its pressure corrected to DFT's, to 45% of their starting temperature, and then to 300 K in a few ps. VASP, in r²SCAN+rVV10 without spin, then relaxed each glass's atoms and volume at 0 K. Springs kept the hot anions from pairing. So fast a quench leaves more disorder than a real glass has, and the composition may really crystallise or unmix.", "cell": "Number 5 of 6. One cell's values scatter about the glass's.", "atoms_in_the_cell": {"Al": 2, "Mg": 5, "O": 64, "Si": 28}, "structure": {"method": "A learned potential's quench, last relaxed in r²SCAN+rVV10 by our DFT code.", "cubic_cell_side_angstrom": 10.971, "positions_angstrom": {"Al": [[3.54, 10.07, 7.91], [7.71, 9.17, 7.08]], "Mg": [[7.24, 2.23, 10.18], [0.45, 9.79, 7.36], [4.78, 1.87, 9.38], [10.57, 4.11, 7.05], [9.37, 0.78, 6.83]], "O": [[0.7, 3.36, 5.49], [9.43, 1.87, 10.38], [5.72, 0.74, 2.68], [0.17, 5.12, 0.42], [7.97, 1.43, 1.37], [9.84, 1.74, 4.99], [8.31, 5.93, 3.29], [2.41, 1.61, 5.56], [6.09, 7.15, 3.96], [7.03, 9.25, 10.46], [5.58, 7.14, 0.08], [0.84, 1.21, 3.64], [10.36, 9.99, 3.74], [8.89, 9.99, 5.99], [9.16, 4.19, 5.21], [9.88, 5.63, 8.9], [3.25, 1.43, 2.9], [4.92, 9.62, 8.84], [7.39, 7.91, 1.72], [10.35, 6.64, 4.79], [7.95, 10.95, 3.64], [3.3, 7.86, 1.43], [5.54, 6.46, 6.59], [7.33, 10.49, 8.16], [10.03, 3.09, 1.66], [3.85, 10.43, 1.27], [7.67, 1.94, 6.12], [8.02, 6.27, 5.92], [3.98, 7.77, 5.15], [7.58, 2.56, 3.62], [4.88, 2.13, 6.19], [1.7, 3.2, 1.55], [5.79, 3.49, 10.66], [3.85, 9.98, 3.79], [3.58, 0.88, 8.06], [0.42, 7.9, 6.84], [3.74, 5.42, 0.33], [0.42, 4.77, 3.16], [8.14, 6.84, 10.45], [3.33, 3.13, 10.17], [1.63, 8.36, 4.57], [1.73, 9.32, 10.96], [10.5, 0.47, 1.5], [6.5, 4.12, 6.21], [8.37, 8.4, 4.03], [1.23, 4.65, 9.02], [9.93, 2.54, 7.91], [3.1, 9.93, 6.25], [6.37, 2.48, 8.35], [4.29, 3.42, 1.77], [7.39, 5.48, 8.31], [1.55, 9.92, 2.38], [6.04, 0.67, 10.2], [0.71, 7.22, 9.8], [3.28, 7.47, 9.82], [6.36, 8.85, 6.03], [1.58, 5.79, 5.42], [1.02, 2.08, 9.51], [2.75, 3.88, 3.88], [10.31, 0.05, 8.62], [2.76, 3.18, 7.64], [2.02, 9.34, 8.49], [8.46, 7.9, 8.03], [0.37, 0.46, 6.32]], "Si": [[3.08, 9.07, 4.92], [1.39, 4.49, 4.48], [8.56, 2.66, 4.91], [10.48, 1.56, 9.08], [8.47, 6.56, 8.89], [4.2, 0.16, 2.7], [7.25, 1.16, 2.83], [6.84, 5.57, 6.8], [7.03, 7.81, 0.16], [4.0, 7.0, 0.22], [2.62, 9.36, 1.31], [5.54, 7.61, 5.44], [9.56, 1.68, 1.04], [8.89, 9.86, 4.37], [0.74, 1.59, 5.25], [0.77, 7.26, 5.45], [9.01, 5.78, 4.74], [2.08, 3.24, 9.11], [7.49, 7.35, 3.2], [4.4, 3.95, 0.26], [2.98, 2.96, 2.56], [3.37, 1.9, 6.78], [0.26, 5.68, 9.86], [6.3, 10.26, 9.4], [6.31, 2.62, 6.79], [0.34, 4.08, 1.69], [0.34, 10.89, 2.82], [1.91, 8.31, 9.71]]}}, "density": {"method": "The volume that VASP's r²SCAN+rVV10 gave after the learned potential's quench.", "known_error": "It was 4% from the measured density (root mean square) in 45 oxide glasses and dense films.", "g_per_cm3": 2.5}, "thermal_conductivity": {"method": "Calculated by the harmonic theory of Allen and Feldman, in r²SCAN+rVV10 without spin, by our plane-wave PAW DFT code. That relaxed the cell's atoms again at its volume, to 0.003 eV/Å, and found its force constants by perturbation theory, at 500 eV and Γ. They were interpolated to 4×4×4 wavevectors, with the long-ranged forces of the Born charges. A mode's diffusivity sums its couplings to the others by the heat flux, and we gave that sum's delta function a Gaussian's standard deviation of 1.5 meV, which is four spacings of the lower half of the modes. The modes have Bose–Einstein statistics, and the structure is frozen at every temperature. Anharmonicity, the long free paths of sound waves, any electrons' heat and a film's interfaces are left out.", "known_error": "It usually reads low, and it failed its check on films. For about 55 bulk oxide glasses at room temperature, it gave a median 0.8 of the measured value, and 0.65 to 1.1 for eight in ten. About a quarter of those were measured as diffusivities, which we multiplied by our own heat capacities. For 19 oxide and nitride films the median was 0.8 too, but that range was 0.5 to 1.6, and it predicted the changes between one laboratory's films no better than assuming none. In–Zn and In–Ga–Zn oxides read 0.45 to 0.75, and no oxide of Hf or Zr could be checked. Other temperatures are nearly unchecked, and the cold values can be much lower still, as Si₃N₄'s was at 100 K.", "at_300_k_w_per_m_k": 1.03, "along_x_y_and_z_at_300_k_w_per_m_k": [1.03, 1.05, 1.01], "by_temperature_w_per_m_k": {"100 K": 0.498, "150 K": 0.704, "200 K": 0.849, "250 K": 0.952, "300 K": 1.03, "400 K": 1.13, "500 K": 1.2, "600 K": 1.24}}, "dielectric_response": {"method": "Perturbation theory in r²SCAN+rVV10 by our DFT code, on a shifted 2×2×2 mesh, with the ions' part from the harmonic modes at Γ. One soft mode can dominate that part in a cell.", "known_error": "These weren't themselves checked against measurements. In 356 oxide cells both constants were a median 2% above those of a method in VASP, whose static constant erred by about 25% against measured oxides. That one was 1.6 to 1.8 times too high for five of nine films with much La or Zr, and only 0.4 to 0.6 of the four highest measured constants, those of Nb₂O₅, SrTa₂O₆, LaLuO₃ and a bismuth borate.", "electronic_dielectric_constant": 2.34, "static_dielectric_constant": 6.32, "mean_born_charges_e": {"Al": 2.65, "Mg": 2.06, "O": -1.65, "Si": 3.22}}, "run_times": ["r²SCAN+rVV10 relaxation, perturbation theory with a field and Allen–Feldman sums in our DFT code (99 atoms): 413 s on 16 vCPUs (AMD EPYC)."]}